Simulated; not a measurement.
{"formula": "Er2S3", "space_group": "P2_1/m", "property": "the gap and the moments in a hybrid functional", "method": {"name": "a hybrid functional, starting from the crystal as relaxed in r²SCAN", "program": "dft", "settings": {"hybrid": "r2SCAN0"}, "run_in": "r²SCAN0", "as_run": ["The DFT code calculated the crystal as relaxed in r²SCAN, with no atom moved, in r²SCAN0, which has 25% exact exchange at every range, with the rest of exchange and correlation from r²SCAN."], "in_general": "Bands and any moments are made self-consistent in the hybrid from the ground state's magnetic order, with atoms held and without spin–orbit coupling. The less a crystal screens, the more exact exchange it needs. In our tests against 125 nonmagnetic solids' measured gaps, HSE06 was mostly nearer where PBE0 gave under 5 eV, which averaged 0.5 too wide. PBE0 was nearer above. Beyond 6.5 eV both fell short. The DFT code gives the levels and the moments, and our own scripts find the band edges among them.", "caveats": ["The 4f electrons of Er are held in the core, so these bands lack their levels, some of which may really lie inside a gap.", "Our PAW files hold the 4f electrons of Er in the core, as those of a trivalent ion, so its 4f moments and levels are left out unless a method treats that shell by name."]}, "notes": ["The DFT code calculated the crystal as relaxed in r²SCAN, with no atom moved, in r²SCAN0, which has 25% exact exchange at every range, with the rest of exchange and correlation from r²SCAN.", "The 4f electrons of Er are held in the core, so these bands lack their levels, some of which may really lie inside a gap."], "values": {"band_gap_by_r²SCAN0_in_eV": 3.23}, "structure": {"cell": {"a": 10.077, "b": 3.975, "c": 17.489, "beta": 98.64}, "sites": [["Er", "2e", 0.0131, 0.25, 0.1006], ["Er", "2e", 0.3112, 0.25, 0.4797], ["Er", "2e", 0.3124, 0.25, 0.7793], ["Er", "2e", 0.3758, 0.25, 0.0701], ["Er", "2e", 0.6699, 0.25, 0.7183], ["Er", "2e", 0.9515, 0.25, 0.3852], ["S", "2e", 0.1328, 0.25, 0.969], ["S", "2e", 0.1815, 0.25, 0.3187], ["S", "2e", 0.2309, 0.25, 0.6273], ["S", "2e", 0.4477, 0.25, 0.9247], ["S", "2e", 0.4928, 0.25, 0.2322], ["S", "2e", 0.5485, 0.25, 0.5759], ["S", "2e", 0.7898, 0.25, 0.8681], ["S", "2e", 0.8624, 0.25, 0.2174], ["S", "2e", 0.8844, 0.25, 0.5323]], "relaxed_in": "r²SCAN", "starting_structure": "a measured one from the Crystallography Open Database"}, "notes_on_the_results": {"notes": ["Band gap (r²SCAN0): 3.23 eV, direct, at Γ. r²SCAN's own gap is 1.81 eV, and direct."]}, "run_times": {"this_calculation": ["r²SCAN0 single point with band energies (30 atoms, 18 k-points, bands at 3 k-points): 4.7 min on 32 vCPUs (AMD EPYC)."]}}